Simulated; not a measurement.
{"formula": "RhSbS", "space_group": "P2_13", "property": "dielectric response", "method": {"name": "r²SCAN perturbation theory, at 0 K", "program": "our DFT code", "known_error": "In our tests against measurements, in r²SCAN, electronic permittivities over 5, in transition metals' compounds, were typically 16% too high (12 crystals), and static ones from 20 to 40 were 16% off (20, mostly measured at room temperature)."}, "notes": ["In our tests on crystals that have gaps under 1.5 eV and no Pb or Bi, the electronic permittivity was up to 40% off.", "The indices and the reflectance, at normal incidence, hold well below the gap and above the vibrations, and the polarisability is by Clausius and Mossotti's relation.", "Tensors have x along a and y in the plane of a and b, and a Born tensor is that of the atom at its site's listed position, with a row for each direction of the field.", "The listed frequencies are harmonic, at Γ and transverse, with each degenerate set given once. Stability away from Γ wasn't calculated.", "The static permittivity is for a cell that keeps its shape, so it leaves out any part from a piezoelectric strain.", "The values leave out spin–orbit coupling."], "caution": "Some of these results are doubtful; see the notes after them.", "structure": {"cell": {"a": 6.07}, "sites": [["Rh", "4a", 0.261, 0.261, 0.261], ["Sb", "4a", 0.6296, 0.6296, 0.6296], ["S", "4a", 0.8674, 0.8674, 0.8674]], "relaxed_in": "r²SCAN", "starting_structure": "a calculated one from the Materials Project"}, "values": {"static_permittivity": 22.6, "electronic_permittivity": 17.6, "ionic_permittivity": 4.97, "refractive_index": 4.2, "principal_refractive_indices": [4.199, 4.199, 4.199], "birefringence": 0.0, "reflectance_below_the_gap": 0.379, "electronic_polarisability_Å3_per_formula_unit": 11.3, "static_permittivity_tensor": [[22.6, 0, 0], [0, 22.6, 0], [0, 0, 22.6]], "electronic_permittivity_tensor": [[17.6, 0, 0], [0, 17.6, 0], [0, 0, 17.6]], "born_charges_e": [{"site": "Rh", "mean": -3.12, "tensor": [[-3.12, -0.67, -0.85], [-0.85, -3.12, -0.67], [-0.67, -0.85, -3.12]]}, {"site": "Sb", "mean": 3.64, "tensor": [[3.64, 0.36, 0.13], [0.13, 3.64, 0.36], [0.36, 0.13, 3.64]]}, {"site": "S", "mean": -0.52, "tensor": [[-0.52, -0.24, 0.74], [0.74, -0.52, -0.24], [-0.24, 0.74, -0.52]]}], "infrared_active_frequencies_cm-1": [118, 165, 191, 217, 230, 289, 298, 345], "permittivity_that_each_adds": [0.67, 0.05, 0.76, 2.66, 0.64, 0.01, 0.17, 0.0], "other_optical_frequencies_cm-1": [112, 125, 193, 213, 276, 328], "highest_polar_longitudinal_frequency_cm-1": 345}, "ground_state": {"method": "r²SCAN", "program": "our DFT code", "energy_above_hull_meV_per_atom": 0, "magnetic_order": "none"}, "notes_on_the_results": {"notes": ["The k-mesh may be coarse for the vibrations. It wasn't refined further, since a small error in their forces would change the static permittivity by under 4%.", "The least direct gap is only 1.39 eV in r²SCAN, whose gaps are usually too narrow, so the electronic permittivity and the figures that follow from it may be too large. In our tests r²SCAN's ε∞ was 7% above measurement in GaAs, but 29% in Cu₂O, whose band edge has d states.", "Of the 4.97 that the ions add to the mean permittivity, 2.66 comes from the vibration at 217 cm⁻¹ (kinetic energy 47% Sb and 43% Rh), 0.76 from that at 191 cm⁻¹ (89% Rh) and 0.67 from that at 118 cm⁻¹ (55% Sb and 37% Rh). The polar vibrations' mean frequency, weighted by what each adds and taken over inverse squares, is 187 cm⁻¹.", "The lowest optical vibration's kinetic energy is 75% Sb and 19% Rh, and the highest one's 90% S.", "The remaining notes are on the crystal's structure and ground state.", "Only estimates put some other structures of this formula higher, so one may still be lower. They rest partly on a stored DFT result in VASP's r²SCAN+D3, shifted by a fit to the scale of our DFT code's r²SCAN, and partly on a structure that a learned potential relaxed, and DFT didn't.", "Without spin–orbit coupling, a narrow gap in r²SCAN of a compound of Sb, Te, Hg or Tl can be too wide as well as too narrow."]}, "run_times": {"this_property": ["Our DFT code, r²SCAN DFPT Γ-point phonons, permittivity and Born charges with their ground state (12 atoms, 5×5×5 k-mesh, 5×5×5 k-mesh for the density and further k-points of its own for the field's response): 40 s on 16 vCPUs (AMD EPYC)."]}}